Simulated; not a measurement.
{"series": "CH3CH2OH* → CH2CH2OH* + H* on Ru(0001)", "what_changes": "the layer that covers the face", "about": "These values are gathered from the members' own records, and the series may have further members that aren't given here. A pair of members is compared in the methods that have both. The methods disagree on it if two put it in opposite orders, each by more than any stated margin, and it's otherwise too close to tell if one is within that margin. Signs are counted likewise. A percentage is null where the mean size is within the margin. Agreement between methods doesn't show that they're right.", "quantities": [{"quantity": "the top above the free molecule, in eV", "methods_and_checks": ["Plane-wave PAW DFT. rev-vdW-DF2 made the structures and vibrations, from starts that learned potentials proposed, and r²SCAN+rVV10, optB88-vdW and RPBE are single points on those structures. optB88-vdW is close kin to rev-vdW-DF2, so their agreement shows little. RPBE has no dispersion, so it binds large fragments too weakly, to the slab and to each other. A star marks what is adsorbed. Energies are electronic, with no zero-point energy unless they say so. PET-MAD ran with D3 dispersion. A covered cell keeps its whole layer, and no barrier to getting through that is counted. Against 15 barriers of small molecules on Ru, Rh, Ir and NiAl, derived from measurements (three are those of functionals that match molecular beams, one of them RPBE), the mean absolute error was 0.41 eV (46% of the mean size) in rev-vdW-DF2, 0.50 (55%) in r²SCAN+rVV10, 0.35 (39%) in optB88-vdW and 0.16 (18%) in RPBE. On average rev-vdW-DF2 put the 7 from the gas 0.56 eV (77%) too low, the 5 splittings on the surface 0.29 eV (31%) too low and the 3 recombinations 0.28 eV (22%) too high. In rev-vdW-DF2, 29 differences between them of over 0.2 eV (0.87 on average) were 58% off, and 86% had the right sign. So rev-vdW-DF2 missed our pass mark (0.2 eV and 25%, with differences under 50% off and 85% right in sign). RPBE met it. Trends between faces are barely tested. No measured case had a halogen, a precursor or a large ligand, or was on Mo or a silicide. That check is of clean faces. Among spectators only two values were checked, water's binding among O on Ru and CO's barrier to burning among O on Rh (with 0.44 of a layer, against the measured 0.5), and the mean absolute error was 0.18 eV (20% of the mean size) in rev-vdW-DF2, 0.33 (37%) in r²SCAN+rVV10, 0.18 (21%) in optB88-vdW and 0.27 (30%) in RPBE. These are too few for a pass."], "members": [{"member": "none", "rev-vdW-DF2": -0.24, "r²SCAN+rVV10": -0.45, "optB88-vdW": -0.17, "RPBE": 0.84}, {"member": "cymene*, 1 in the cell, or 0.6 a nm² (cymene is p-cymene, C10H14)", "note": "Its own record lists doubts.", "rev-vdW-DF2": -0.07, "r²SCAN+rVV10": -0.24, "optB88-vdW": -0.04, "RPBE": 0.98}, {"member": "PhEt*, 2 in the cell, or 1.3 a nm² (PhEt is ethylbenzene, C8H10)", "note": "Its own record lists doubts.", "rev-vdW-DF2": 0.13, "r²SCAN+rVV10": -0.07, "optB88-vdW": 0.16, "RPBE": 1.54}, {"member": "cod*, 2 in the cell, or 1.3 a nm² (cod is 1,5-cyclooctadiene, C8H12)", "note": "Its own record lists doubts.", "rev-vdW-DF2": -0.03, "r²SCAN+rVV10": -0.18, "optB88-vdW": 0.08, "RPBE": 1.11}, {"member": "dmbd*, 2 in the cell, or 1.3 a nm² (dmbd is 2,3-dimethylbutadiene, C6H10)", "note": "Its own record lists doubts.", "rev-vdW-DF2": -0.07, "r²SCAN+rVV10": -0.24, "optB88-vdW": -0.04, "RPBE": 1.07}, {"member": "dmpd*, 2 in the cell, or 1.3 a nm² (dmpd is 2,4-dimethylpentadienyl, C7H11)", "note": "Its own record lists doubts.", "rev-vdW-DF2": -0.05, "r²SCAN+rVV10": -0.24, "optB88-vdW": -0.01, "RPBE": 1.11}, {"member": "hfac*, 2 in the cell, or 1.3 a nm² (hfac is hexafluoroacetylacetonate, C5HO2F6)", "note": "Its own record lists doubts.", "r²SCAN+rVV10": -0.73, "optB88-vdW": -0.59, "RPBE": 0.64}, {"member": "(Cp)*, 3 in the cell, or 1.9 a nm² (Cp is cyclopentadienyl, C5H5)", "note": "Its own record lists doubts.", "rev-vdW-DF2": 0.05, "r²SCAN+rVV10": -0.15, "optB88-vdW": 0.1, "RPBE": 1.35}, {"member": "(EtCp)*, 3 in the cell, or 1.9 a nm² (EtCp is ethylcyclopentadienyl, C7H9)", "note": "Its own record lists doubts.", "rev-vdW-DF2": 0.24, "r²SCAN+rVV10": 0.0, "optB88-vdW": 0.25, "RPBE": 1.96}, {"member": "(MeCp)*, 3 in the cell, or 1.9 a nm² (MeCp is methylcyclopentadienyl, C6H7)", "note": "Its own record lists doubts.", "rev-vdW-DF2": 0.17, "r²SCAN+rVV10": 0.02, "optB88-vdW": 0.21, "RPBE": 1.36}, {"member": "chd*, 3 in the cell, or 1.9 a nm² (chd is 1,3-cyclohexadiene, C6H8)", "note": "Its own record lists doubts.", "rev-vdW-DF2": 0.09, "r²SCAN+rVV10": 0.06, "optB88-vdW": 0.06, "RPBE": 1.36}, {"member": "CH2CHCHCH2*, 2 in the cell, or 2.0 a nm²", "note": "Its own record lists doubts.", "rev-vdW-DF2": 0.17, "r²SCAN+rVV10": 0.02, "optB88-vdW": 0.15, "RPBE": 1.32}, {"member": "acac*, 4 in the cell, or 2.5 a nm² (acac is acetylacetonate, C5H7O2)", "note": "Its own record lists doubts.", "rev-vdW-DF2": -0.18, "r²SCAN+rVV10": -0.35, "optB88-vdW": -0.21, "RPBE": 1.27}, {"member": "CH2CHCH2*, 3 in the cell, or 2.9 a nm²", "note": "Its own record lists doubts.", "rev-vdW-DF2": 0.22, "r²SCAN+rVV10": 0.02, "optB88-vdW": 0.26, "RPBE": 1.66}, {"member": "PF3*, 3 in the cell, or 2.9 a nm²", "note": "Its own record lists doubts.", "rev-vdW-DF2": -0.4, "r²SCAN+rVV10": -0.62, "optB88-vdW": -0.39, "RPBE": 0.94}, {"member": "tmm*, 3 in the cell, or 2.9 a nm² (tmm is trimethylenemethane, C4H6)", "rev-vdW-DF2": 1.0, "r²SCAN+rVV10": 0.71, "optB88-vdW": 1.14, "RPBE": 2.86}, {"member": "Me-amd*, 5 in the cell, or 3.1 a nm² (Me-amd is N,N'-dimethylacetamidinate, C4H9N2)", "rev-vdW-DF2": 0.64, "r²SCAN+rVV10": 0.4, "optB88-vdW": 0.66, "RPBE": 2.6}, {"member": "C2H5*, 5 in the cell, or 4.9 a nm²", "note": "Its own record lists doubts. ", "rev-vdW-DF2": 0.34, "r²SCAN+rVV10": 0.08, "optB88-vdW": 0.36, "RPBE": 1.9}, {"member": "CH3*, 6 in the cell, or 5.9 a nm²", "rev-vdW-DF2": 0.31, "r²SCAN+rVV10": 0.16, "optB88-vdW": 0.17, "RPBE": 1.51}, {"member": "Cl*, 6 in the cell, or 5.9 a nm²", "note": "Its own record lists doubts.", "rev-vdW-DF2": -0.17, "r²SCAN+rVV10": -0.34, "optB88-vdW": -0.2, "RPBE": 1.11}, {"member": "CO*, 10 in the cell, or 9.8 a nm²", "note": "Its own record lists doubts.", "rev-vdW-DF2": 0.0, "r²SCAN+rVV10": -0.25, "optB88-vdW": 0.07, "RPBE": 1.87}, {"member": "O*, 10 in the cell, or 9.8 a nm²", "note": "Its own record lists doubts.", "rev-vdW-DF2": -0.22, "r²SCAN+rVV10": -0.47, "optB88-vdW": -0.18, "RPBE": 1.09}, {"member": "F*, 12 in the cell, or 11.8 a nm²", "note": "Its own record lists doubts.", "rev-vdW-DF2": 0.1, "r²SCAN+rVV10": -0.1, "optB88-vdW": 0.18, "RPBE": 1.78}]}]}